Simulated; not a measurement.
{"formula": "Cs2BaZn3F12", "space_group": "R-3m", "property": "Bader charges", "method": {"name": "r²SCAN, with Bader's analysis of the density", "program": "our DFT code", "known_error": "In our tests on over 100 crystals, our DFT code's and VASP's mean charges of an element differed by 0.01 e in the median, and by about 0.3 e at most, in perchlorates, where our DFT code's match a calculation with all the electrons."}, "notes": ["A Bader charge is not an oxidation state: in a salt it's usually smaller, and in an alloy it also counts how the atoms share the space.", "Our own script averages the atoms' charges, and gives any maximum of the density on a bond between two like atoms of a non-metal or metalloid to those atoms.", "Electrons between the atoms, as in an electride, count as an atom's unless the density has a maximum there.", "The remaining notes are on the crystal's structure and ground state.", "Without a U, r²SCAN can turn an insulating oxide or halide with moments into a metal.", "r²SCAN can give a metal moments that are too large, or that the real one lacks, and can choose the wrong order."], "caution": "The crystal's structure or ground state is in some doubt; see the notes after the results.", "values": {"mean_charges_e": {"Cs": 0.95, "Ba": 1.75, "Zn": 1.68, "F": -0.72}, "mean_basin_volumes_Å3": {"Cs": 35.2, "Ba": 23.1, "Zn": 7.6, "F": 14.9}}, "structure": {"cell": {"a": 7.602, "c": 17.664}, "sites": [["Cs", "6c", 0, 0, 0.393], ["Ba", "3a", 0, 0, 0], ["Zn", "9d", 0.5, 0, 0.5], ["F", "18h", 0.124, 0.876, 0.1486], ["F", "18h", 0.1482, 0.8518, 0.728]], "relaxed_in": "r²SCAN", "starting_structure": "a calculated one from the Alexandria database"}, "ground_state": {"method": "r²SCAN", "program": "our DFT code", "energy_above_hull_meV_per_atom": 13, "magnetic_order": "ferromagnetic", "kind_of_order_is_decided_in_this_method": false}, "notes_on_the_results": {"notes": ["The remaining notes are on the crystal's structure and ground state.", "The magnetic order is undecided, since the lowest states are too close to rank with confidence.", "The ground state's Fermi level lies about 0.3 eV below a gap of about 6.1 eV, with 2 holes between them for every 18 atoms."]}, "run_times": {"this_property": ["Our DFT code, r²SCAN single point with Bader charges (18 atoms, 400 k-points, spin-polarised): 44 s on 16 vCPUs (Intel Xeon)."]}}